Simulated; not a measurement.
{"formula": "Sr2Au3Ga5", "space_group": "Ibam", "property": "vacancy", "of": {"defect": "Ga vacancy", "site": ["Ga", "4b", 0.5, 0, 0.25], "charge": 0}, "method": {"name": "r²SCAN supercell, relaxed in a fixed cell", "program": "dft", "known_error": "In 25 pure metals the vacancy's energy was 0.3 eV from the measured one on average and up to 1.1 eV off; no alloy or metallic compound was checked, and of magnetic compounds only two oxides, whose O vacancies were 0.3 and 0.9 eV too high."}, "notes": ["It is in a supercell of 60 atoms that repeats every 10.8 Å.", "Its cell was run without spin, so no moment was looked for.", "In the compound the chemical potential of Ga is at most its element's, and wherever it is lower, the vacancy costs less by as much.", "An element's sites are numbered in the order in which the structure lists them.", "The values leave out spin–orbit coupling."], "values": {"formation_energy_with_its_atom_put_in_its_element_eV": 0.93, "the_same_with_no_atom_moved_eV": 1.06, "element_as": "α-Ga (space group Cmce)", "change_of_net_moment_muB": null}, "structure": {"cell": {"a": 10.784, "b": 12.499, "c": 6.275}, "sites": [["Sr", "8j", 0.2451, 0.3744, 0], ["Au", "4a", 0, 0, 0.25], ["Au", "8j", 0.1258, 0.6281, 0], ["Ga", "4b", 0.5, 0, 0.25], ["Ga", "8g", 0, 0.2426, 0.25], ["Ga", "8j", 0.1361, 0.1224, 0]], "relaxed_in": "r²SCAN", "starting_structure": "a calculated one from the Alexandria database"}, "ground_state": {"method": "r²SCAN", "program": "dft", "energy_above_hull_meV_per_atom": 0, "magnetic_order": "none"}, "notes_on_the_results": {"notes": ["Of the sites that DFT relaxed, the cheapest is Ga1.", "Relaxing moves the nearest atoms: 4 Au by 0.05 Å outwards; 2 Ga by 0.01 Å inwards.", "A learned potential (PET-OMat) gave DFT its first guesses, and found no other low minimum by pushing the atoms around this vacancy. Also relaxed: Ga2, 0.08 eV higher (its largest move is Ga's 0.20 Å); Ga3, 0.23 eV higher (its largest move is Au's 0.31 Å). Part of that comparison is only on the relaxation's coarser k-points."]}, "run_times": {"this_property": ["The learned potential PET-OMat, relaxations of a supercell with a vacancy (59 atoms, 3 defect positions): 48 s on 16 vCPUs (Intel Xeon).", "r²SCAN relaxation in a fixed cell, 6 runs (16 k-points): from 43 s (59 atoms, 5 steps) to 3.2 min (59 atoms, 9 steps) on 16 vCPUs, summing to 8.2 min.", "r²SCAN single point, 6 runs: from 24 s (59 atoms, 16 k-points) to 3.8 min (59 atoms, 135 k-points) on 16 vCPUs (AMD EPYC), summing to 10 min.", "r²SCAN single point (20 atoms, 48 k-points): 27 s on 4 vCPUs (Intel Xeon).", "Together these used 5.1 vCPU-hours.", "Its runs, timed or not, include those on the perfect crystal, but not any shared ones behind its element's energy."]}}